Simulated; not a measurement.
{"formula": "Ca2AuN", "space_group": "Cmcm", "property": "phonon-limited electrical resistivity", "method": {"name": "An attempt at harmonic phonons and their coupling to the electrons by linear response in PBEsol, with spin–orbit coupling", "program": "dft", "known_error": "In our tests on 16 heavy metals it gave 0.6 to 1.3 times the measured resistivities, and typically 0.85 times."}, "notes": ["The second relaxation has no spin–orbit coupling.", "It's in PBEsol since we don't run r²SCAN's linear response with spin–orbit coupling."], "caution": "The crystal's structure or ground state is in some doubt; see the notes after the results.", "values": {"resistivity_300K_microohm_cm": null}, "structure": {"cell": {"a": 3.532, "b": 18.121, "c": 4.915}, "sites": [["Ca", "4c", 0, 0.1044, 0.25], ["Ca", "4c", 0, 0.2838, 0.25], ["Au", "4c", 0, 0.4596, 0.25], ["N", "4c", 0, 0.6933, 0.25]], "relaxed_in": "r²SCAN", "starting_structure": "a measured one from the Crystallography Open Database"}, "ground_state": {"method": "r²SCAN", "program": "dft", "energy_above_hull_meV_per_atom": 0, "magnetic_order": "none"}, "notes_on_the_results": {"notes": ["No value is given. In PBEsol it has an imaginary harmonic phonon, of 2.5i meV at q = (0.5, 0.5, 0.33) in the reciprocal axes of the cell that is given. The crystal may distort, or be held by its atoms' own motion, or the functional may be wrong. A mode this small can also come from too few k-points. In that phonon, Au has 90% of the atoms' mean square displacement. That displacement is 91% along a. Of the mean square motion between Au and its nearest neighbours (Au), nearly all is across the bonds. There were 2 runs, in which the phonons' mesh, the k-points and the Fermi surface's mesh stood for supercells of the following widths. At 13, 38 and 100 Å, a calculated phonon was imaginary, at 1.8i meV. At 15, 29 and 117 Å, a calculated phonon was imaginary, at 2.5i meV. For the linear response, the crystal was first relaxed again in PBEsol, where its volume is 2.7% smaller.", "The remaining notes are on the crystal's structure and ground state.", "The ground state's bands, in r²SCAN, touch or overlap only slightly, and that functional can close a real gap."]}, "run_times": {"this_property": ["PBEsol single point, 3 runs (8 atoms): from 5 s (60 k-points) to 19 s (560 k-points) on 4 vCPUs (Intel Xeon), summing to 34 s.", "PBEsol relaxation (8 atoms, 288 k-points, 5 steps): 15 s on 4 vCPUs (Intel Xeon).", "PBEsol+SOC DFPT electron–phonon coupling with its ground state, Boltzmann resistivity and Eliashberg equations, completed despite an imaginary phonon, 2 runs (8 atoms): 82 min (288 k-points, 36-point q-mesh, 18,432-point fine k- and q-mesh) and 2.2 h (405 k-points, 15-point q-mesh, 7,680-point fine k- and q-mesh) on 60 vCPUs (Intel Xeon).", "Together these used 213 vCPU-hours."]}}